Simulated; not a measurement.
{"subject": "A step of wet etching: the Si–H bond of Si(GeH₃)₂(OH)–H, attacked in water by F⁻, with 3 further water molecules", "context": "The cluster is a free molecule that stands for one site of SiGe, with no lattice to hold it. The etchant is met in ammonium fluoride and buffered HF. Clusters and etchants are crossed systematically, so this needn't be a workable etch, and one step's rate isn't a film's etch rate.", "cluster_smiles": "O[Si:1]([GeH3])([GeH3])[H:2]", "etchant_smiles": "[F-:3]", "numbered_atoms": "1 is the centre, 2 leaves it, and 3 or an atom like it attacks. Protons on N, O, S and halogens are free to move, so the names are of the starting forms.", "total_charge": -1, "method": {"search": "A learned potential (OrbMol-v2), with a correction for the solvent that we fitted to DFT, searched at random for the complexes, intermediates and saddles, with protons passing directly or by way of the other molecules. It kept only paths on which the named etchant breaks the named bond, though a water may bind the centre too, and which leave the cluster's other bonds whole. So an attack by another of the molecules, on another bond or on a capping group may be faster. Most of that search ran on a quicker network that we taught to copy the potential, which then refined the lowest. All structures are closed shells, so no path by way of radicals, or of the solid's own electrons and holes, was searched.", "structures_and_vibrations": "B3LYP-D4 in PySCF, in a C-PCM continuum of water with SMD's radii (but at least 2 Å for metals), then converged the lowest candidates, followed each saddle downhill to both its ends by relaxations in short steps, and gave the vibrations, by differences of its forces. Its basis is def2-SVP on H to F, and def2-TZVP on heavier atoms without the main groups' f functions, with diffuse functions on N, chalcogens and halogens. Every structure, vibration and energy here is from DFT or beyond. ", "energies": "Final energies are single points by PySCF, in the def2-TZVPD basis with density fitting, in SMD's continuum of water at 25 °C, with SMD18's radii for Br and I and at least 2 Å for each metal. Elements past Kr have def2's scalar-relativistic core potentials, and there is no other relativity, no spin–orbit coupling and no counterpoise correction. The second continuum is C-PCM, with 1.2 times the van der Waals radii (1.32 Å for H, and at least 2.4 Å for metals) and no surface tensions. The values in a vacuum are on the same structures. There most ions with two or more negative charges don't bind their last electrons, which only the basis holds in. CCSD(T) is a composite estimate of its basis limit in a vacuum, with ωB97M-V's solvation energy added: Hartree–Fock in quadruple zeta, MP2's correlation extrapolated from triple and quadruple zeta (both by PySCF), and Psi4's DLPNO-CCSD(T) less its local MP2 in triple zeta, with its normal cut-offs, but for a tight one on pairs and looser ones on triples. The bases are jun-cc-pV(n+d)Z for H, B to F and Al to Cl, cc-pwCVnZ for the d block, and aug-cc-pwCVnZ less its highest diffuse shell for the heavier p block, with core potentials from Cu on. The d block's outer cores and the heavier p block's d shells are correlated, and other cores are frozen. On 14 small reactions of ours, the local approximation was 0.014 eV (0.6% of their mean size) from canonical CCSD(T) on average, and at most 0.04 eV (3%), and bound every complex a little too weakly. ωB97M-V was repeated in def2-QZVPPD, as a check of the basis. Psi4 repeated ωB97M-V as a second code, with PCMSolver's IEF-PCM on the same spheres, in the median of five tilings. It began from PySCF's orbitals in a small basis, and took from PySCF SMD's surface tensions and any core potentials' integrals.", "charges_and_bond_orders": "Charges, Wiberg's bond orders (both in intrinsic atomic orbitals) and frontier levels are ωB97M-V's in SMD. Atoms are numbered by their lines in that point's own structure, and angles are in degrees.", "free_energies": "A free energy adds to each method's energy the zero-point and thermal terms of a rigid rotor and harmonic oscillator, with Grimme's free-rotor entropy for soft modes, at 1 mol/L. Each state is the lowest arrangement that was found for it, with no symmetry number or entropy of conformers, so values are for one bond. Changes of conformer and of hydrogen bonds, the moves of protons away from an intermediate's centre or within the reactants' and products' complexes, and a metal's uptake of water are all taken to be fast.", "barriers_and_rates": "The barrier is the largest rise in free energy along the path, from the separate reactants, their complex, or any intermediate that is reached before that rise's top. B3LYP-D4, with estimated thermal terms, judges which minima off the path are so reached. But where such a minimum seemed deep enough to raise the barrier, and its way in lay within about 30 kJ/mol of that top, ωB97M-V at 25 °C settles it for all methods. Every method's barrier is along the path that is lowest by ωB97M-V, which needn't be its own lowest. Rates are Eyring's, with no tunnelling or recrossing. The continuum is that of pure water at 25 °C at every temperature, which is a rough stand-in for a hot or concentrated bath, and its own entropy is counted in the energy. Bringing molecules together costs a gas's entropy here, so a barrier from the separate reactants probably grows too fast with temperature, by roughly 15 kJ/mol in 100 K, and these rates give no reliable activation energy."}, "known_errors": "These calculations missed their check against measurements, in every method. On 31 measured rates of molecules in water, ωB97M-V's barriers are 13 kJ/mol (17%) off on average, which is over a hundredfold in rate. It orders 49 of 53 clearly different pairs of molecules' rates rightly, but its differences are about as far off as the measured ones are large. Against 19 etch rates of Si, Ge and their compounds, each taken as one site's barrier, it's 27 kJ/mol (30%) off, and orders only 16 of 21 clear pairs rightly, so it doesn't predict selectivities. Its 22 activation energies are 30 kJ/mol (51%) too low on average. No molecule tested an oxidation, fluoride's attack on Si, or any bond of Si or Ge but Si–O, and nothing tested HfO₂, ZrO₂, a low-k film or any III–V compound but AlN. For Si–Si and Si–H bonds, ωB97M-V's barriers are 4 kJ/mol (5%) off on average against five etch rates of silicon, in baths with no oxidant. In our own tests, three new searches in place of the one, with an earlier and less thorough way of following them up, moved 102 barriers by 4 kJ/mol (6%) on average, 13 of them by over 10, and by at most 26. Converging and vibrating the structures again in a triple-zeta basis on every atom moved 21 smaller cases' barriers by 1.2 kJ/mol (1.4%) on average, and by at most 4. The forces leave out the grid's response. Adding it, on a finer grid, moved 34 structures' free energies by 0.3 kJ/mol on average (0.4% of a typical barrier), and by at most 3.", "separate_reactants": {"about": "The zero of every level is the cluster alone at 1 mol/L, and the etchant together with its waters at 1 mol/L, each in the continuum.", "cluster": {"centre": "Si2", "centre's_charge": 0.78, "centre's_neighbours": [{"atoms": "Si2–H6", "group": "H, which leaves", "length_ang": 1.485, "bond_order": 0.93, "charge": -0.14}, {"atoms": "Si2–O1", "group": "OH", "length_ang": 1.675, "bond_order": 0.74, "charge": -0.91, "hydrogen_bonds_accepted": 0, "angle_from_the_leaving_atom": 104}, {"atoms": "Si2–Ge3", "group": "GeH₃", "length_ang": 2.397, "bond_order": 0.95, "charge": 0.18, "angle_from_the_leaving_atom": 110}, {"atoms": "Si2–Ge4", "group": "GeH₃", "length_ang": 2.397, "bond_order": 0.95, "charge": 0.18, "angle_from_the_leaving_atom": 110}], "highest_filled_eV": -9.087, "lowest_empty_eV": 0.9}, "etchant_with_its_waters": {"molecules": "F⁻ + 3 H₂O", "highest_filled_eV": -11.043, "imaginary_modes_counted_as_real_per_cm": ["44i"]}}, "mechanism": "associative: the centre takes a new group, and the bond breaks afterwards", "lowest_path_found": [{"point": "the reactants' complex", "molecules": "Ge₂SiH₈O + F⁻ + 3 H₂O", "free_energy_at_25_C_kJ_per_mol": {"ωB97M-V": 19.2, "PBE0-D3(BJ)": 16.0, "r²SCAN-D4": 13.2, "LC-ωPBE-D3(BJ)": 21.6, "ωB97M-V in C-PCM": 21.0}, "energy_without_thermal_terms_by_ωB97M-V_kJ_per_mol": -48.0, "centre": "Si2", "centre's_charge": 0.77, "centre's_neighbours": [{"atoms": "Si2–H5", "group": "H, which leaves", "length_ang": 1.488, "bond_order": 0.92, "charge": -0.15}, {"atoms": "Si2–O1", "group": "OH", "length_ang": 1.658, "bond_order": 0.77, "charge": -0.92, "hydrogen_bonds_accepted": 1, "angle_from_the_leaving_atom": 106}, {"atoms": "Si2–Ge3", "group": "GeH₃", "length_ang": 2.398, "bond_order": 0.94, "charge": 0.17, "angle_from_the_leaving_atom": 109}, {"atoms": "Si2–Ge4", "group": "GeH₃", "length_ang": 2.399, "bond_order": 0.94, "charge": 0.19, "angle_from_the_leaving_atom": 108}], "imaginary_modes_counted_as_real_per_cm": ["30i"]}, {"point": "saddle 1", "what": "Between the two ends of its descents, Si2–F6 forms.", "unstable_mode_per_cm": "120i", "that_mode_mostly_changes": ["Si2–F6"], "free_energy_at_25_C_kJ_per_mol": {"ωB97M-V": 37.1, "PBE0-D3(BJ)": 43.6, "r²SCAN-D4": 36.6, "LC-ωPBE-D3(BJ)": 47.9, "ωB97M-V in C-PCM": 32.3}, "energy_without_thermal_terms_by_ωB97M-V_kJ_per_mol": -31.4, "centre": "Si2", "centre's_charge": 0.89, "centre's_neighbours": [{"atoms": "Si2–H5", "group": "H, which leaves", "length_ang": 1.486, "bond_order": 0.88, "charge": -0.18}, {"atoms": "Si2–O1", "group": "OH", "length_ang": 1.683, "bond_order": 0.72, "charge": -0.91, "hydrogen_bonds_accepted": 0, "angle_from_the_leaving_atom": 118}, {"atoms": "Si2–Ge3", "group": "GeH₃", "length_ang": 2.398, "bond_order": 0.92, "charge": 0.16, "angle_from_the_leaving_atom": 116}, {"atoms": "Si2–Ge4", "group": "GeH₃", "length_ang": 2.44, "bond_order": 0.86, "charge": 0.09, "angle_from_the_leaving_atom": 99}, {"atoms": "Si2–F6", "group": "F", "length_ang": 2.143, "bond_order": 0.2, "charge": -0.66, "hydrogen_bonds_accepted": 2, "angle_from_the_leaving_atom": 81}]}, {"point": "intermediate 1", "what": "an adduct", "molecules": "Ge₂SiH₈OF⁻ + 3 H₂O", "free_energy_at_25_C_kJ_per_mol": {"ωB97M-V": 26.5, "PBE0-D3(BJ)": 32.3, "r²SCAN-D4": 25.6, "LC-ωPBE-D3(BJ)": 40.4, "ωB97M-V in C-PCM": 17.4}, "energy_without_thermal_terms_by_ωB97M-V_kJ_per_mol": -45.0, "centre": "Si2", "centre's_charge": 1.0, "centre's_neighbours": [{"atoms": "Si2–H5", "group": "H, which leaves", "length_ang": 1.492, "bond_order": 0.86, "charge": -0.2}, {"atoms": "Si2–O1", "group": "OH", "length_ang": 1.71, "bond_order": 0.67, "charge": -0.88, "hydrogen_bonds_accepted": 1, "angle_from_the_leaving_atom": 120}, {"atoms": "Si2–Ge3", "group": "GeH₃", "length_ang": 2.406, "bond_order": 0.9, "charge": 0.12, "angle_from_the_leaving_atom": 118}, {"atoms": "Si2–Ge4", "group": "GeH₃", "length_ang": 2.527, "bond_order": 0.75, "charge": -0.0, "angle_from_the_leaving_atom": 91}, {"atoms": "Si2–F6", "group": "F", "length_ang": 1.799, "bond_order": 0.38, "charge": -0.65, "hydrogen_bonds_accepted": 1, "angle_from_the_leaving_atom": 89}]}, {"point": "held point 1", "what": "No lower saddle was found for this part, in which Si2–H5 breaks. In its place this is the structure relaxed with Si2–H5 held apart, from which DFT falls to the bonded side when it's let go.", "force_left_on_that_bond_eV_per_ang": 0.02, "free_energy_at_25_C_kJ_per_mol": {"ωB97M-V": 88.0, "PBE0-D3(BJ)": 89.3, "r²SCAN-D4": 78.5, "LC-ωPBE-D3(BJ)": 99.2, "ωB97M-V in C-PCM": 82.3}, "energy_without_thermal_terms_by_ωB97M-V_kJ_per_mol": 28.3, "centre": "Si2", "centre's_charge": 1.17, "centre's_neighbours": [{"atoms": "Si2–H5", "group": "H, which leaves", "length_ang": 3.019, "bond_order": 0.06, "charge": -0.58}, {"atoms": "Si2–O1", "group": "OH", "length_ang": 1.65, "bond_order": 0.77, "charge": -0.9, "hydrogen_bonds_accepted": 1, "angle_from_the_leaving_atom": 78}, {"atoms": "Si2–Ge3", "group": "GeH₃", "length_ang": 2.402, "bond_order": 0.92, "charge": 0.16, "angle_from_the_leaving_atom": 81}, {"atoms": "Si2–Ge4", "group": "GeH₃", "length_ang": 2.399, "bond_order": 0.93, "charge": 0.17, "angle_from_the_leaving_atom": 72}, {"atoms": "Si2–F6", "group": "F", "length_ang": 1.65, "bond_order": 0.58, "charge": -0.6, "hydrogen_bonds_accepted": 0, "angle_from_the_leaving_atom": 176}]}, {"point": "intermediate 2", "what": "an intermediate with the bond broken and a new group on the centre", "molecules": "Ge₂SiH₇OF + H⁻ + 3 H₂O", "free_energy_at_25_C_kJ_per_mol": {"ωB97M-V": 87.0, "PBE0-D3(BJ)": 85.1, "r²SCAN-D4": 74.9, "LC-ωPBE-D3(BJ)": 98.1, "ωB97M-V in C-PCM": 78.3}, "energy_without_thermal_terms_by_ωB97M-V_kJ_per_mol": 26.0, "centre": "Si2", "centre's_charge": 1.19, "centre's_neighbours": [{"atoms": "Si2–H5", "group": "H, which leaves", "length_ang": 4.234, "bond_order": 0, "charge": -0.64}, {"atoms": "Si2–O1", "group": "OH", "length_ang": 1.63, "bond_order": 0.84, "charge": -0.94, "hydrogen_bonds_accepted": 0, "angle_from_the_leaving_atom": 68}, {"atoms": "Si2–Ge3", "group": "GeH₃", "length_ang": 2.402, "bond_order": 0.91, "charge": 0.15, "angle_from_the_leaving_atom": 81}, {"atoms": "Si2–Ge4", "group": "GeH₃", "length_ang": 2.393, "bond_order": 0.94, "charge": 0.18, "angle_from_the_leaving_atom": 164}, {"atoms": "Si2–F6", "group": "F", "length_ang": 1.646, "bond_order": 0.58, "charge": -0.6, "hydrogen_bonds_accepted": 0, "angle_from_the_leaving_atom": 62}]}, {"point": "saddle 2", "what": "Between the two ends of its descents, H10 moves from O9 to H5 and H21 moves from O1 to O9.", "unstable_mode_per_cm": "972i", "that_mode_mostly_changes": ["H5–H10", "O9–H10"], "free_energy_at_25_C_kJ_per_mol": {"ωB97M-V": 83.6, "PBE0-D3(BJ)": 79.4, "r²SCAN-D4": 65.4, "LC-ωPBE-D3(BJ)": 92.0, "ωB97M-V in C-PCM": 76.5}, "energy_without_thermal_terms_by_ωB97M-V_kJ_per_mol": 42.9, "note": "By ωB97M-V, with the thermal terms, it lies under a neighbouring minimum, and so is no barrier from that side.", "centre": "Si2", "centre's_charge": 1.17, "centre's_neighbours": [{"atoms": "Si2–H5", "group": "H, which leaves", "length_ang": 4.885, "bond_order": 0, "charge": -0.53}, {"atoms": "Si2–O1", "group": "OH", "length_ang": 1.634, "bond_order": 0.82, "charge": -0.9, "hydrogen_bonds_accepted": 2, "angle_from_the_leaving_atom": 37}, {"atoms": "Si2–Ge3", "group": "GeH₃", "length_ang": 2.397, "bond_order": 0.92, "charge": 0.17, "angle_from_the_leaving_atom": 99}, {"atoms": "Si2–Ge4", "group": "GeH₃", "length_ang": 2.393, "bond_order": 0.94, "charge": 0.18, "angle_from_the_leaving_atom": 140}, {"atoms": "Si2–F6", "group": "F", "length_ang": 1.645, "bond_order": 0.59, "charge": -0.6, "hydrogen_bonds_accepted": 0, "angle_from_the_leaving_atom": 78}], "other_changing_bonds": [{"atoms": "O1–H21", "length_ang": 1.055, "bond_order": 0.6}, {"atoms": "H5–H10", "length_ang": 1.134, "bond_order": 0.42}, {"atoms": "O9–H10", "length_ang": 1.143, "bond_order": 0.49}, {"atoms": "O9–H21", "length_ang": 1.452, "bond_order": 0.24}]}, {"point": "the products' complex", "molecules": "Ge₂SiH₆OF⁻ + H₂ + 3 H₂O", "free_energy_at_25_C_kJ_per_mol": {"ωB97M-V": -44.3, "PBE0-D3(BJ)": -36.8, "r²SCAN-D4": -52.8, "LC-ωPBE-D3(BJ)": -33.3, "ωB97M-V in C-PCM": -50.5}, "energy_without_thermal_terms_by_ωB97M-V_kJ_per_mol": -86.0, "centre": "Si2", "centre's_charge": 1.21, "centre's_neighbours": [{"atoms": "Si2–H5", "group": "H₂, which leaves", "length_ang": 3.603, "bond_order": 0, "charge": -0.0}, {"atoms": "Si2–O1", "group": "O", "length_ang": 1.588, "bond_order": 1.0, "charge": -1.07, "hydrogen_bonds_accepted": 2}, {"atoms": "Si2–Ge3", "group": "GeH₃", "length_ang": 2.407, "bond_order": 0.88, "charge": 0.11}, {"atoms": "Si2–Ge4", "group": "GeH₃", "length_ang": 2.408, "bond_order": 0.88, "charge": 0.11}, {"atoms": "Si2–F6", "group": "F", "length_ang": 1.658, "bond_order": 0.56, "charge": -0.61, "hydrogen_bonds_accepted": 0}]}], "barrier": {"at_25_C_kJ_per_mol": {"ωB97M-V": 88.0, "PBE0-D3(BJ)": 89.3, "r²SCAN-D4": 78.5, "LC-ωPBE-D3(BJ)": 99.2, "ωB97M-V in C-PCM": 82.3}, "range_over_the_methods_kJ_per_mol": 20.7, "that_range_as_percent_of_ωB97M-V's_barrier": 24, "by_ωB97M-V_it_runs": "from the separate reactants to held point 1", "its_parts_by_ωB97M-V_kJ_per_mol": {"energy_in_a_vacuum": -35.7, "the_continuum": 64.0, "zero_point_energy": -1.2, "thermal_enthalpy": -3.9, "minus_T_times_entropy": 64.8}, "the_same_rise_by_the_structures'_B3LYP-D4_kJ_per_mol": 109.1, "the_same_rise_in_repeats_kJ_per_mol": {"ωB97M-V/def2-QZVPPD": 88.1, "ωB97M-V by Psi4": 87.9}}, "rates": [{"celsius": 25, "barrier_by_ωB97M-V_kJ_per_mol": 88.0, "log10_of_the_rate_per_second_with_1_mol_per_L_of_etchant": {"ωB97M-V": -2.6, "PBE0-D3(BJ)": -2.8, "r²SCAN-D4": -1.0, "LC-ωPBE-D3(BJ)": -4.6, "ωB97M-V in C-PCM": -1.6}, "log10_of_the_dilute_rate_constant_from_the_separate_reactants_by_ωB97M-V_L_per_mol_s": -2.6}, {"celsius": 80, "barrier_by_ωB97M-V_kJ_per_mol": 99.6, "log10_of_the_rate_per_second_with_1_mol_per_L_of_etchant": {"ωB97M-V": -1.9, "PBE0-D3(BJ)": -2.1, "r²SCAN-D4": -0.5, "LC-ωPBE-D3(BJ)": -3.5, "ωB97M-V in C-PCM": -1.0}}], "another_path": {"mechanism": "associative: the centre takes a new group, and the bond breaks afterwards", "points": ["the reactants' complex", "saddle 1", "intermediate 1", {"point": "saddle 3", "what": "Between the two ends of its descents, Si2–H5 breaks, H10 moves from O1 to O9 and H22 moves from O9 to H5.", "unstable_mode_per_cm": "936i", "that_mode_mostly_changes": ["O9–H22", "H5–H22"], "free_energy_at_25_C_kJ_per_mol": {"ωB97M-V": 90.9, "PBE0-D3(BJ)": 84.0, "r²SCAN-D4": 69.0, "LC-ωPBE-D3(BJ)": 98.4, "ωB97M-V in C-PCM": 77.1}, "energy_without_thermal_terms_by_ωB97M-V_kJ_per_mol": 31.2, "centre": "Si2", "centre's_charge": 1.11, "centre's_neighbours": [{"atoms": "Si2–H5", "group": "H₂, which leaves", "length_ang": 2.051, "bond_order": 0.22, "charge": -0.3}, {"atoms": "Si2–O1", "group": "OH", "length_ang": 1.668, "bond_order": 0.74, "charge": -0.91, "hydrogen_bonds_accepted": 1, "angle_from_the_leaving_atom": 87}, {"atoms": "Si2–Ge3", "group": "GeH₃", "length_ang": 2.391, "bond_order": 0.92, "charge": 0.17, "angle_from_the_leaving_atom": 77}, {"atoms": "Si2–Ge4", "group": "GeH₃", "length_ang": 2.391, "bond_order": 0.91, "charge": 0.16, "angle_from_the_leaving_atom": 78}, {"atoms": "Si2–F6", "group": "F", "length_ang": 1.681, "bond_order": 0.52, "charge": -0.63, "hydrogen_bonds_accepted": 0, "angle_from_the_leaving_atom": 177}], "other_changing_bonds": [{"atoms": "H5–H22", "length_ang": 0.995, "bond_order": 0.47}, {"atoms": "O9–H22", "length_ang": 1.266, "bond_order": 0.39}]}, "the products' complex"], "barrier_at_25_C_kJ_per_mol": {"ωB97M-V": 90.9, "PBE0-D3(BJ)": 84.0, "r²SCAN-D4": 69.0, "LC-ωPBE-D3(BJ)": 98.4, "ωB97M-V in C-PCM": 77.1}}, "net_reaction": {"about": "That bond's reaction with the neutral reagent, between separate molecules in the continuum with no explicit water, each at 1 mol/L but for water, which is pure. Against eight measured equilibria, ωB97M-V's net reactions are 28 kJ/mol (109%) too favourable for the four in which HF replaces a borate's OH, and 6 (47%) off on average for the rest. Against the NBS tables (Wagman et al., J. Phys. Chem. Ref. Data 11, Suppl. 2, 1982), ωB97M-V in SMD hydrates a lone HF 14 kJ/mol (43%) too weakly, and a water 4 kJ/mol (16%) too strongly, which by itself makes the side with HF too high.", "smiles": "F + O[SiH]([GeH3])[GeH3] >> O[Si](F)([GeH3])[GeH3] + [H][H]", "free_energy_at_25_C_kJ_per_mol": {"ωB97M-V": -109.9, "PBE0-D3(BJ)": -98.8, "r²SCAN-D4": -114.3, "LC-ωPBE-D3(BJ)": -104.0, "CCSD(T)": -106.7, "ωB97M-V in C-PCM": -113.0}, "energy_without_thermal_terms_by_ωB97M-V_kJ_per_mol": -106.1}, "starts_in_the_search": 9628, "doubts": ["Some of these results are doubtful; see the notes after them."], "series": ["Si–H, with OH or GeH₃ on the centre, in which what changes is the number of GeH₃ groups on the centre", "M(OH)–H with two M′H₃ groups, in which what changes is the elements M and M′", "Si(GeH₃)₂(OH)–H with each etchant"], "structures_ang": {"the separate cluster": ["O -0.888 0.195 2.021", "Si 0.234 -0.151 0.826", "Ge 0.859 1.815 -0.393", "Ge -0.575 -1.838 -0.672", "H -1.759 0.521 1.744", "H 1.406 -0.667 1.578", "H 1.937 1.473 -1.443", "H 1.424 2.909 0.540", "H -0.359 2.405 -1.136", "H -1.830 -1.343 -1.421", "H -0.950 -3.135 0.079", "H 0.502 -2.183 -1.724"], "the reactants' complex": ["O -1.007 0.992 -0.950", "Si 0.617 1.265 -0.757", "Ge 1.847 -0.782 -0.535", "Ge 1.102 2.699 1.103", "H 1.064 1.961 -1.994", "F -2.083 -0.530 0.723", "O -0.695 -0.498 2.936", "O -1.510 -2.709 -0.579", "O -1.510 -1.071 -2.877", "H -1.465 0.407 -0.252", "H 3.348 -0.482 -0.316", "H 1.723 -1.672 -1.791", "H 1.355 -1.604 0.675", "H 0.931 1.982 2.461", "H 2.567 3.187 1.031", "H 0.187 3.945 1.123", "H -0.070 0.234 2.829", "H -1.220 -0.500 2.091", "H -0.592 -2.922 -0.354", "H -1.727 -1.905 -0.028", "H -1.365 -0.246 -2.371", "H -1.499 -1.753 -2.169"], "saddle 1": ["O -0.605 0.420 -2.425", "Si -1.150 0.602 -0.843", "Ge 0.367 1.350 0.857", "Ge -2.383 2.664 -1.269", "H -2.271 -0.256 -0.378", "F -0.071 -1.233 -0.598", "O -0.408 -2.496 1.682", "O 2.563 -1.367 -0.670", "O 2.407 -2.843 1.742", "H -0.074 -0.385 -2.527", "H 0.427 0.415 2.087", "H 0.016 2.764 1.386", "H 1.806 1.442 0.293", "H -3.470 2.578 -2.382", "H -3.151 3.162 -0.009", "H -1.496 3.874 -1.684", "H -0.335 -2.006 0.822", "H -0.628 -1.811 2.331", "H 1.574 -1.291 -0.686", "H 2.867 -0.467 -0.478", "H 2.586 -2.337 0.919", "H 1.430 -2.779 1.828"], "intermediate 1": ["O -1.391 1.021 -0.311", "Si 0.028 1.550 0.483", "Ge 1.967 0.139 0.681", "Ge -0.947 0.663 2.639", "H 0.103 2.930 1.046", "F 0.615 2.191 -1.091", "O -1.710 -1.701 -0.233", "O 0.329 -2.138 -2.024", "O 0.844 0.371 -3.168", "H -1.406 1.242 -1.257", "H 3.014 0.214 -0.461", "H 2.727 0.472 1.993", "H 1.566 -1.352 0.812", "H -1.170 -0.884 2.761", "H -2.358 1.227 3.028", "H -0.099 0.979 3.918", "H -1.665 -0.714 -0.230", "H -1.472 -1.951 0.674", "H -0.015 -2.739 -2.702", "H -0.409 -2.043 -1.370", "H 0.656 -0.497 -2.746", "H 0.793 1.021 -2.440"], "held point 1": ["O 0.115 -0.431 -1.513", "Si 1.199 0.487 -0.674", "Ge 1.886 -0.453 1.426", "Ge 0.688 2.831 -0.657", "H -1.342 0.898 0.904", "F 2.554 0.331 -1.603", "O -2.342 0.457 -1.219", "O -0.467 -2.963 -0.493", "O -1.736 -1.510 1.653", "H -1.570 -0.564 1.373", "H 1.646 -1.976 1.476", "H 1.164 0.198 2.618", "H 3.404 -0.213 1.606", "H 0.651 3.364 0.788", "H -0.662 3.132 -1.335", "H 1.786 3.615 -1.419", "H -2.001 0.683 -0.263", "H -0.848 -0.134 -1.503", "H -0.186 -2.123 -0.922", "H 0.346 -3.314 -0.097", "H -1.318 -2.044 0.946", "H -2.968 -0.273 -1.092"], "intermediate 2": ["O 1.233 -1.614 0.130", "Si 1.225 -0.421 1.242", "Ge 0.483 1.695 0.381", "Ge 3.383 -0.371 2.275", "H -2.695 -1.507 0.068", "F 0.144 -0.813 2.420", "O -0.797 -1.861 -1.465", "O -1.295 0.532 -2.878", "O -3.338 0.575 -1.059", "H 0.452 -1.705 -0.516", "H 1.080 2.839 1.229", "H 0.960 1.886 -1.074", "H -1.052 1.825 0.416", "H 4.438 0.114 1.261", "H 3.792 -1.773 2.773", "H 3.387 0.597 3.475", "H -1.590 -1.748 -0.831", "H -0.862 -1.068 -2.045", "H -0.627 1.175 -2.595", "H -2.044 0.648 -2.237", "H -3.088 -0.284 -0.561", "H -3.187 1.279 -0.408"], "saddle 2": ["O -0.407 0.156 -0.027", "Si 0.859 -0.733 0.499", "Ge 2.049 -1.716 -1.335", "Ge 0.087 -2.229 2.200", "H -0.295 3.543 -1.563", "F 1.921 0.294 1.224", "O -3.007 -0.166 0.870", "O -0.764 2.899 0.893", "O -0.339 1.365 -2.222", "H -0.300 2.464 -1.912", "H 3.303 -2.465 -0.841", "H 2.490 -0.630 -2.339", "H 1.142 -2.722 -2.072", "H -0.936 -3.215 1.603", "H -0.589 -1.449 3.345", "H 1.262 -3.040 2.782", "H -3.269 0.708 1.194", "H -2.085 -0.042 0.551", "H -0.681 1.931 0.808", "H -0.587 3.211 -0.035", "H -0.365 0.638 -0.965", "H 0.512 1.197 -2.658"], "the products' complex": ["O -0.052 1.303 0.568", "Si -0.469 1.274 -0.964", "Ge -2.467 -0.008 -1.365", "Ge 1.336 0.600 -2.407", "H 0.277 -2.137 -0.073", "F -0.864 2.794 -1.498", "O 2.347 0.457 1.296", "O -1.395 -0.149 2.322", "O 1.089 -1.006 3.353", "H 1.452 0.795 0.986", "H -2.275 -1.483 -0.943", "H -2.882 -0.016 -2.855", "H -3.671 0.538 -0.560", "H 0.932 0.575 -3.901", "H 1.825 -0.823 -2.050", "H 2.559 1.541 -2.282", "H 1.637 -0.554 2.673", "H -0.922 0.410 1.633", "H 2.653 -0.119 0.579", "H -1.828 -0.850 1.814", "H 0.173 -0.785 3.073", "H 0.544 -2.359 0.603"], "saddle 3": ["O -1.130 0.578 0.765", "Si -0.031 1.428 -0.158", "Ge -0.837 2.376 -2.199", "Ge 2.244 0.704 -0.034", "H -0.018 -0.177 -1.434", "F 0.010 2.785 0.835", "O 0.044 -0.653 3.064", "O 0.199 -3.033 1.566", "O -1.155 -1.806 -0.372", "H -1.341 -0.333 0.417", "H -1.098 3.903 -2.137", "H 0.184 2.131 -3.333", "H -2.163 1.703 -2.624", "H 2.332 -0.760 0.451", "H 2.885 0.757 -1.441", "H 3.135 1.556 0.906", "H -1.831 -2.157 -0.971", "H -0.338 -3.748 1.937", "H -0.384 -0.106 2.373", "H -0.341 -2.668 0.808", "H 0.138 -1.527 2.623", "H -0.503 -0.952 -1.042"]}, "notes_on_the_results": {"doubts": ["The highest point of the climb is held point 1, and no saddle, so the barrier is only a rough one."]}, "run_times": ["search by a learned potential (OrbMol-v2) plus a model of solvation, 4 runs (10 to 22 atoms): 19 to 1,118 s each on 16 vCPUs (AMD EPYC, Intel Xeon).", "convergence of saddles, with the descents to their ends, by B3LYP-D4 in C-PCM water, in PySCF, 4 runs (22 atoms): 316 to 685 s each on 8 vCPUs (AMD EPYC, Intel Xeon).", "relaxation of the lowest candidates by B3LYP-D4 in C-PCM water, in PySCF, 4 runs (22 atoms): 303 to 638 s each on 8 vCPUs (AMD EPYC).", "vibrations by B3LYP-D4 in C-PCM water, in PySCF, 9 runs (12 to 22 atoms): 107 to 690 s each on 16 vCPUs (AMD EPYC, Intel Xeon).", "def2-TZVPD single points in PySCF, in four functionals in SMD water, and in ωB97M-V also in C-PCM and a vacuum, 13 runs (2 to 22 atoms): 5 to 696 s each on 4 vCPUs (AMD EPYC, Intel Xeon).", "relaxation of the lowest candidates by B3LYP-D4 in C-PCM water, in PySCF, 5 runs (2 to 12 atoms): 12 to 159 s each on 4 vCPUs (AMD EPYC, Intel Xeon).", "vibrations by B3LYP-D4 in C-PCM water, in PySCF, 4 runs (2 to 12 atoms): 4 to 295 s each on 4 vCPUs (AMD EPYC, Intel Xeon).", "search by a learned potential (OrbMol-v2) plus a model of solvation, 2 runs (2 atoms): 11 to 13 s each on 4 vCPUs (AMD EPYC).", "ωB97M-V/def2-QZVPPD single point in SMD water, in PySCF, 8 runs (22 atoms): 229 to 399 s each on 8 vCPUs (AMD EPYC, Intel Xeon).", "ωB97M-V/def2-QZVPPD single point in SMD water, in PySCF, 2 runs (10 to 12 atoms): 50 to 93 s each on 4 vCPUs (AMD EPYC)."]}